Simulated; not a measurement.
{"formula": "Ba6Bi2PN", "space_group": "P2_1/c", "property": "band gap", "method": {"name": "HSE06, without phonons or spin–orbit coupling, but for the values that name the coupling", "program": "dft", "known_error": "In our tests on 150 semiconductors to which it gave 1 to 4 eV, HSE06 missed the measured gap by 0.3 eV on average, and was up to about 1 eV too narrow in ionic ones."}, "notes": ["The change that spin–orbit coupling makes to the gap is from HSE06 made self-consistent with it.", "In our tests on 16 gaps under 4 eV, HSE06 with the coupling was 0.2 eV narrower than measured on average, and it can be 1 eV narrower in an ionic crystal."], "values": {"band_gap_eV": 1.19, "gap_type": "direct", "valence_top_at": "Γ", "conduction_bottom_at": "Γ", "least_direct_gap_eV": 1.19, "band_gap_with_spin_orbit_eV": 1.11, "least_direct_gap_with_spin_orbit_eV": 1.11}, "structure": {"cell": {"a": 8.05, "b": 8.225, "c": 14.046, "beta": 124.76}, "sites": [["Ba", "4e", 0.1934, 0.0185, 0.2644], ["Ba", "4e", 0.2566, 0.6919, 0.0375], ["Ba", "4e", 0.3485, 0.219, 0.0385], ["Bi", "4e", 0.262, 0.0455, 0.7505], ["P", "2a", 0, 0, 0], ["N", "2d", 0.5, 0, 0.5]], "relaxed_in": "r²SCAN+rVV10", "starting_structure": "a calculated one from the Alexandria database"}, "ground_state": {"method": "r²SCAN+rVV10", "program": "dft", "energy_above_hull_meV_per_atom": 60, "band_gap_eV": 0.84, "band_gap_with_spin_orbit_eV": 0.83, "magnetic_order": "none"}, "notes_on_the_results": {"notes": ["The coupling changes the ground state's gap by at most a third, and on average narrows its direct gaps by under a third of the least one, so the bands are taken not to be inverted by it."]}, "run_times": {"this_property": ["HSE06 single point with band energies, 2 runs (20 atoms, bands at 5 k-points): 29 s (12 k-points) and 31 s (18 k-points) on 32 vCPUs (AMD EPYC).", "HSE06 single point with band energies (20 atoms, 4 k-points, bands at 4 k-points): 23 s on 16 vCPUs (AMD EPYC).", "HSE06+SOC single point (20 atoms, 12 k-points): 88 s on 32 vCPUs (AMD EPYC).", "Together these used 85 vCPU-minutes."]}}